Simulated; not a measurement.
{"formula": "FeAsP", "space_group": "P2_1/c", "property": "quasiparticle band gap", "method": {"name": "G₀W₀ from r²SCAN with the DFT code's correction for the incomplete basis, without phonons or spin–orbit coupling, but for the values that name the coupling", "program": "The DFT code, with the basis correction from", "known_error": "In our tests on 9 compounds of Fe, Co or Ni, G₀W₀ from r²SCAN with the basis correction and the self-energy's diagonal alone missed 9 measured band gaps by 0.3 eV on average (by 35% in the median) and by 0.4 at worst, and was too wide in 8 and too narrow in 1. Spin–orbit coupling was included in 7 of those tests."}, "notes": ["If the gap lies between d levels of Fe, it is among the least sure in GW, and can change by over 0.5 eV with the functional that GW starts from.", "For the gap with spin–orbit coupling, each band edge is moved as the coupling moves it in r²SCAN.", "Coordinates of k are in the reciprocal axes of the conventional cell.", "The remaining notes are on the crystal's structure and ground state.", "r²SCAN puts the magnetic metals Cr, Fe and Co too low in energy beside many of their compounds, so one that has been made can seem unstable, most of all where that element is among its competing phases."], "caution": "Some of these results are doubtful; see the notes after them.", "values": {"band_gap_eV": 0.62, "gap_type": "indirect", "valence_top_at": "near k = (0.36, 0.43, −0.16)", "conduction_bottom_at": "near k = (0.52, 0.02, −0.26)", "least_direct_gap_eV": 0.8, "least_direct_gap_at": "near k = (0.54, 0.24, −0.27)", "numerical_error_eV": 0.25, "quasiparticle_weight_at_valence_top": 0.7, "quasiparticle_weight_at_conduction_bottom": 0.7, "gap_between_the_same_states_in_r²SCAN_eV": 0.58, "gap_between_the_same_states_with_bare_exchange_eV": 7.9, "band_gap_with_spin_orbit_eV": 0.62, "valence_top_with_spin_orbit_at": "near k = (0.38, 0.5, −0.18)", "least_direct_gap_with_spin_orbit_eV": 0.8}, "structure": {"cell": {"a": 5.595, "b": 5.799, "c": 5.807, "beta": 118.77}, "sites": [["Fe", "4e", 0.2399, 0.0064, 0.4917], ["As", "4e", 0.3353, 0.6311, 0.6659], ["P", "4e", 0.1592, 0.1372, 0.8147]], "relaxed_in": "r²SCAN", "starting_structure": "a calculated one from the Alexandria database"}, "ground_state": {"method": "r²SCAN", "program": "dft", "energy_above_hull_meV_per_atom": 33, "band_gap_eV": 0.57, "magnetic_order": "none"}, "notes_on_the_results": {"notes": ["In r²SCAN the valence-band top is at the zone-boundary point k = (0, 0.5, 0), where G₀W₀'s band is too near its own top to tell which is higher.", "On 90 k-points, with the screening and the empty bands cut off at 100 eV, G₀W₀'s gap is an unconverged 0.68 eV between the final edge states. Extrapolating the mesh, from 48 and 90 points, changes that by 0.00 eV. The DFT code's own correction for the incomplete basis, taken from two further runs on that finer mesh, one without it and one with it and with the program's own choice of bands and screening cutoff, changes it by −0.06 eV. An edge lies between the mesh's points, where the correction is interpolated. The numerical error is about ±0.25 eV, mostly from the basis. The basis's share of that error isn't measured for this crystal, but is taken as 40% of the correction, and at least 0.25 eV.", "The compact d levels of Fe converge very slowly with the basis in GW, so where they form a band edge, the gap rests on the DFT code's correction for that basis, and may be off by a few tenths of an eV.", "Spin–orbit coupling changes r²SCAN's gap by under 0.02 eV.", "As is usual, this G₀W₀ takes only the self-energy's diagonal, and linearises the quasiparticle equation. The weights Z are from the runs without the basis correction.", "The DFT code gives the quasiparticle levels and their correction for the basis, and our own scripts extrapolate them in k-points and interpolate them onto a denser mesh of k-points."]}, "run_times": {"this_property": ["G₀W₀@r²SCAN quasiparticle energies with their ground state (12 atoms, 48 k-points, 447 bands, 100 eV screening cutoff): 20 s on 16 vCPUs (Intel Xeon).", "G₀W₀@r²SCAN quasiparticle energies with their ground state (12 atoms, 90 k-points, 447 bands, 100 eV screening cutoff): 54 s on 60 vCPUs (Intel Xeon).", "r²SCAN single point with band energies, 2 runs (12 atoms, 144 k-points): 22 s (bands at 42 k-points) and 31 s (bands at 4 k-points) on 4 vCPUs (Intel Xeon).", "G₀W₀@r²SCAN quasiparticle energies without the basis correction, with their ground state (12 atoms, 90 k-points, 447 bands, 100 eV screening cutoff): 6.5 min on 16 vCPUs (Intel Xeon).", "G₀W₀@r²SCAN quasiparticle energies with the basis correction, with their ground state (12 atoms, 90 k-points, 314 bands, 100 eV screening cutoff): 6.2 min on 16 vCPUs (Intel Xeon).", "r²SCAN+SOC single point with band energies (12 atoms, 90 k-points, with a search for the band edges over many further k-points): 29 s on 16 vCPUs (Intel Xeon).", "Together these used 4.6 vCPU-hours."]}}